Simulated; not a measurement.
{"formula": "HoPdGe", "space_group": "Pmmn", "property": "Bader charges", "method": {"name": "r²SCAN, with Bader's analysis of the density", "program": "our DFT code", "known_error": "In our tests on ten compounds of lanthanides with 4f in the core, our DFT code's charge on the lanthanide was 0.03 to 0.08 e higher than VASP's, and no other element's differed by more."}, "notes": ["Sites are numbered by element in the order of the structure's list, and are given only where an element's atoms differ by 0.05 e or more.", "A Bader charge is not an oxidation state: in a salt it's usually smaller, and in an alloy it also counts how the atoms share the space.", "Our own script averages the atoms' charges, and gives any maximum of the density on a bond between two like atoms of a non-metal or metalloid to those atoms.", "Electrons between the atoms, as in an electride, count as an atom's unless the density has a maximum there.", "The remaining notes are on the crystal's structure and ground state.", "Ho is calculated as trivalent, with its 4f electrons held in the core, so their moment and levels are left out. Its PAW file is pslibrary's, regenerated with an added f projector that was set by agreement with VASP."], "structure": {"origin_choice": 2, "cell": {"a": 4.376, "b": 13.874, "c": 7.54}, "sites": [["Ho", "2a", 0.25, 0.25, 0.2032], ["Ho", "2b", 0.25, 0.75, 0.2109], ["Ho", "4e", 0.25, 0.0014, 0.2846], ["Pd", "4e", 0.25, 0.1409, 0.5754], ["Pd", "4e", 0.25, 0.5953, 0.9181], ["Ge", "4e", 0.25, 0.1071, 0.9077], ["Ge", "4e", 0.25, 0.6528, 0.5909]], "relaxed_in": "r²SCAN", "starting_structure": "a calculated one from the Materials Project"}, "values": {"mean_charges_e": {"Ho": 1.64, "Pd": -1.01, "Ge": -0.63}, "charges_of_unlike_sites_e": {"Ge1": -0.71, "Ge2": -0.56}, "mean_basin_volumes_Å3": {"Ho": 15.9, "Pd": 21.4, "Ge": 19.9}}, "ground_state": {"method": "r²SCAN", "program": "our DFT code", "energy_above_hull_meV_per_atom": 0, "magnetic_order_without_4f_moments": "none"}, "run_times": {"this_property": ["Our DFT code, r²SCAN single point with Bader charges (24 atoms, 210 k-points): 42 s on 16 vCPUs (AMD EPYC)."]}}